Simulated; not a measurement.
{"formula": "AlSb", "crystal": "AlSb", "space_group": "F-43m", "property": "how much a point defect lowers the lattice thermal conductivity", "of": {"defect": "H between the atoms", "charge": -1, "unpaired_electrons": 0, "masses_amu": {"H": 1.0}, "1e20_per_cm3_as_percent_of_the_atoms": 0.3}, "series": ["Defects between the atoms in AlSb, at a charge of −1, as scatterers of heat", "H between the atoms in AlSb, at each charge, as a scatterer of heat", "H between the atoms in different crystals, at a charge of −1, as a scatterer of heat"], "method": {"programs": "VASP 6.6.1 for the forces, phono3py 4.13 for three-phonon scattering and the Boltzmann equation, FourPhonon 1.3 for four-phonon scattering, and our own scripts for the sum over the three lowest branches, isotope scattering (by Tamura's formula), relaxations, force constants and T-matrix", "steps": ["The defect's spin and starting structure were taken from a separate search of ours in VASP, among several structures. By that search's energies in r²SCAN+rVV10, set against HSE06's band edges, this is its stable charge for Fermi levels from 0.66 to 1.76 eV above the valence-band top, in a gap of 1.76 eV.", "It was relaxed in r²SCAN in supercells of 64 and 216 sites, and from r²SCAN's structure in HSE06 and in PBEsol in 64, each at that method's own lattice constants, in a uniform background charge. Since one k-point can distort a defect in the small supercell, r²SCAN relaxed it there with 4 symmetric ones, and the force that one alone then leaves was taken out of the other two methods' relaxations. Its distances and stretching constants are given for the large supercell in r²SCAN, and for the small one in the other two.", "In each of those, force constants were calculated for the guest and its first neighbours, and for any far-moved or spin-bearing atoms and their neighbours, by moves of ±0.02 Å, with symmetry used for equivalent atoms. In r²SCAN's small supercell that was done for the nearest 15 atoms, out to about the second neighbours, and every method takes the outer ones' part from there. HSE06 and PBEsol take the change from the small supercell to the large one from r²SCAN. Further out, to about 12 Å, the change in the force constants comes from the defect's strain and the pure crystal's third-order constants.", "Each phonon's rate of scattering is the T-matrix's, which holds to all orders for one defect in an endless crystal (after Mingo and others, 2010). It's averaged over the defect's orientations, multiplied by the concentration, and added to the phonon's other rates. A rate that is given for a frequency is a weighted mean over the phonons within about 12% of it, each scaled to it as the fourth power (or within about 20% and as the square, for the pure crystal's). So near a sharp resonance it can be far from the rate at that very frequency. Mass and bonds interfere, so their separate parts don't add up to the whole. A resonance here is a frequency at which one scattering channel's phase shift rises through an odd multiple of π/2, where that channel scatters as strongly as it can. It may be sharp or very broad, and is counted only if the shift goes on by at least 0.1π before it falls back. The shifts are found with the crystal's spectrum smoothed over about 0.2% of its highest frequency, so a resonance that needs a sharper feature of that spectrum, such as a flat band's edge, isn't counted. In 200 tests on coarser grids of frequencies and wavevectors, 96% gave the same result within 3%. In the others the lowest resonance moved by up to 60%, or was found on only one grid.", "The pure crystal was relaxed in each method, at 0 K and with no thermal expansion. HSE06's was relaxed in r²SCAN with the hybrid's change in the forces and stress added, as found in a supercell of 64 atoms.", "Its harmonic force constants come from moving each atom by ±0.02 Å, in r²SCAN in a supercell of 216 atoms. HSE06's and PBEsol's are those, plus the method's own difference from r²SCAN in 64 atoms. Each supercell has one k-point, away from Γ, and a cutoff of 420 eV. The dipoles' long-range part has VASP's Born charges in PBEsol, and the electronic permittivity in r²SCAN from our DFT code. It's multiplied by 1.05 in HSE06 and 0.91 in PBEsol, as fitted to their distant force constants.", "Its third- and fourth-order constants were fitted to the forces in small, randomly shaken supercells, in r²SCAN and in PBEsol. HSE06 has no fit of its own. It takes r²SCAN's, with the third order multiplied by 1.04, the ratio of the two methods' cubic forces in one shaken supercell.", "The conductivity is the lattice's alone, with three-phonon, four-phonon and natural isotope scattering, and is a mean over directions unless one is named. Relaxation times were summed over a mesh of 29,791 wavevectors, except in the three lowest branches, which our own script summed over 6,000 distinct ones that crowd towards Γ. There the three- and four-phonon rates are interpolated, with the three-phonon ones near Γ calculated on meshes two and four times as fine. For longer waves than were calculated, both are taken to fall as the square of the frequency. What the full solution of the Boltzmann equation adds to the relaxation times' result was taken from a mesh of 9,261 wavevectors, and the tunnelling between branches was added."], "known_error": "This method missed our pass mark against measurements at 300 K. For 11 impurities that give few free carriers, r²SCAN's added thermal resistivity is typically off by a factor of 1.6, either way, where the mark was 1.5. The worst three are off by 2.5 to 3, and the conductivity itself typically by 22%. Of 21 pairs of their samples that differ clearly, 15 are in the right order. A twelfth impurity gave no result. No interstitial is in that check. It's much worse for dopants that give free carriers. For five in Si, 3C-SiC and GaN, the measured added resistivity is typically four times r²SCAN's, and can be far more, probably because the carriers' own scattering is left out. So these values aren't those of a crystal with that many free carriers. The change in the force constants is cut off beyond the nearest atoms, in every method alike. Against r²SCAN's own forces for a frozen sound wave, on ten dopants, that put the bonds' part of the scattering off by about 10% in the middle of the acoustic band, and by a typical factor of 1.5 (2.7 at worst) at the lowest frequencies tested, either way. Against published calculations of 12 defects, r²SCAN's added resistivity is within 40% for nine. For three shallow dopants it's about two to four times smaller than theirs, which we haven't explained."}, "results": {"r²SCAN": {"mean_conductivity_at_300_K_without_free_carriers_W_per_m_K": {"pure": 62.6, "1e17 per cm³": 62.4, "1e18 per cm³": 61.1, "1e19 per cm³": 51.4, "1e20 per cm³": 27.2, "1e21 per cm³": 10.7}, "defects_per_cm3_that_lower_it_by": {"a tenth": 4.7e+18, "half": 6.8e+19}, "with_1e20_defects_per_cm3": {"fall_at_300_K_percent": 56, "added_thermal_resistivity_at_300_K_m_K_per_kW": 21, "conductivity_at_300_K_with_part_of_the_scattering_W_per_m_K": {"the change of the bonds alone, as if the guest had no mass": 27.3}, "other_conductivities_W_per_m_K": {"at 200 K": {"pure": 104, "with_defects": 37.5}, "at 400 K": {"pure": 42.9, "with_defects": 21.7}, "at 600 K": {"pure": 25.1, "with_defects": 15.5}, "with boundaries that limit free paths to 20 nm, at 300 K": {"pure": 6.33, "with_defects": 4.38}, "with boundaries that limit free paths to 100 nm, at 300 K": {"pure": 17.9, "with_defects": 8.96}, "with boundaries that limit free paths to 1000 nm, at 300 K": {"pure": 42.6, "with_defects": 16.9}}, "below_which_half_of_the_heat_is_carried_by_relaxation_times_at_300_K": {"frequency_THz": {"pure": 1.9}, "free_path_nm": {"pure": 350}}, "mean_scattering_rates_of_phonons_at_300_K_per_ns": {"0.5 THz": {"by_the_defects": 0.046, "by_their_bonds_alone": 0.046, "in_the_pure_crystal": 1.5}, "1 THz": {"by_the_defects": 0.91, "by_their_bonds_alone": 0.91, "in_the_pure_crystal": 2.8}, "1.5 THz": {"by_the_defects": 19, "by_their_bonds_alone": 18, "in_the_pure_crystal": 8.6}, "2 THz": {"by_the_defects": 51, "by_their_bonds_alone": 51, "in_the_pure_crystal": 19}, "3 THz": {"by_the_defects": 56, "by_their_bonds_alone": 55, "in_the_pure_crystal": 14}}}, "lowest_resonance": {"frequency_THz": 1.8}, "the_guest's_neighbours": [{"to": "2 Al", "distance_Å": 1.84, "stretching_constant_eV_per_Å2": 1.6}, {"to": "1 Sb", "distance_Å": 2.95, "stretching_constant_eV_per_Å2": 1.3}, {"to": "2 Al", "distance_Å": 3.02, "stretching_constant_eV_per_Å2": -0.2}, {"to": "4 Sb", "distance_Å": 3.16, "stretching_constant_eV_per_Å2": 0.7}, {"to": "1 Sb", "distance_Å": 3.5, "stretching_constant_eV_per_Å2": 0.1}], "principal_stiffnesses_against_moving_that_atom_alone_eV_per_Å2": {"H": [1.9, 3.7, 4.6]}}, "PBEsol": {"mean_conductivity_at_300_K_without_free_carriers_W_per_m_K": {"pure": 40.7, "1e17 per cm³": 40.6, "1e18 per cm³": 40.2, "1e19 per cm³": 36.6, "1e20 per cm³": 23.3, "1e21 per cm³": 9.87}, "defects_per_cm3_that_lower_it_by": {"a tenth": 1e+19, "half": 1.5e+20}, "with_1e20_defects_per_cm3": {"fall_at_300_K_percent": 43, "added_thermal_resistivity_at_300_K_m_K_per_kW": 18, "conductivity_at_300_K_with_part_of_the_scattering_W_per_m_K": {"the change of the bonds alone, as if the guest had no mass": 23.3}, "other_conductivities_W_per_m_K": {"at 200 K": {"pure": 68.7, "with_defects": 33.2}, "at 400 K": {"pure": 28.0, "with_defects": 18.0}, "at 600 K": {"pure": 16.6, "with_defects": 12.3}, "with boundaries that limit free paths to 20 nm, at 300 K": {"pure": 5.02, "with_defects": 3.66}, "with boundaries that limit free paths to 100 nm, at 300 K": {"pure": 12.2, "with_defects": 7.2}, "with boundaries that limit free paths to 1000 nm, at 300 K": {"pure": 25.9, "with_defects": 13.8}}, "below_which_half_of_the_heat_is_carried_by_relaxation_times_at_300_K": {"frequency_THz": {"pure": 1.3}, "free_path_nm": {"pure": 400}}, "mean_scattering_rates_of_phonons_at_300_K_per_ns": {"0.5 THz": {"by_the_defects": 0.049, "by_their_bonds_alone": 0.049, "in_the_pure_crystal": 1.7}, "1 THz": {"by_the_defects": 1.2, "by_their_bonds_alone": 1.2, "in_the_pure_crystal": 3.1}, "1.5 THz": {"by_the_defects": 46, "by_their_bonds_alone": 46, "in_the_pure_crystal": 17}, "2 THz": {"by_the_defects": 58, "by_their_bonds_alone": 58, "in_the_pure_crystal": 35}, "3 THz": {"by_the_defects": 50, "by_their_bonds_alone": 50, "in_the_pure_crystal": 35}}}, "lowest_resonance": {"frequency_THz": 1.6}, "the_guest's_neighbours": [{"to": "2 Al", "distance_Å": 1.86, "stretching_constant_eV_per_Å2": 1.7}, {"to": "2 Al", "distance_Å": 2.98, "stretching_constant_eV_per_Å2": -0.2}, {"to": "1 Sb", "distance_Å": 2.99, "stretching_constant_eV_per_Å2": 1.1}, {"to": "4 Sb", "distance_Å": 3.15, "stretching_constant_eV_per_Å2": 0.6}, {"to": "1 Sb", "distance_Å": 3.43, "stretching_constant_eV_per_Å2": 0.1}], "principal_stiffnesses_against_moving_that_atom_alone_eV_per_Å2": {"H": [1.6, 3.3, 4.3]}}}, "structure": {"host": {"cell_in_Å": {"r²SCAN": {"a": 6.184}, "PBEsol": {"a": 6.169}}, "sites_in_r²SCAN": [["Al", "4a", 0.0, 0.0, 0.0], ["Sb", "4c", 0.25, 0.25, 0.25]], "starting_structure": "a measured one from the Crystallography Open Database"}, "the_guest's_place_in_r²SCAN_as_fractions_of_the_cell": [0.25, 0.321, 0.75], "nearby_atoms_in_r²SCAN_in_Å_from_the_guest_with_x_along_a_and_y_in_the_plane_of_a_and_b": [["H", 0.0, 0.0, 0.0], ["Al", 1.15, 0.86, 1.15], ["Al", -1.15, 0.86, -1.15], ["Sb", 0.0, 2.95, 0.0], ["Al", -1.59, -2.02, 1.59], ["Al", 1.59, -2.02, -1.59], ["Sb", -0.06, -0.47, 3.12], ["Sb", -3.12, -0.47, 0.06], ["Sb", 3.12, -0.47, -0.06], ["Sb", 0.06, -0.47, -3.12], ["Sb", 0.0, -3.5, 0.0]]}, "notes": {"on all the methods": ["These values are for this defect alone, spread at random, with no clusters or precipitates. The higher concentrations may be far more than the crystal can dissolve.", "A charged defect comes with free carriers or with other defects that balance its charge, and their own scattering is left out, as is any heat that carriers conduct. For a shallow dopant, the free carriers can scatter more than the dopant does.", "The charge's pull on the ions is included only within the supercell. In 16 tests in r²SCAN, carrying it on to 11 Å by Coulomb's law typically raised the added resistivity by about 10% (from −4 to +21%), so it's probably a little low here, unless other charges screen that pull. The rates at the lowest frequencies typically rose by half, and at most nearly threefold, while some others fell. In 56 more tests it moved the lowest resonance by over 10% in about a tenth, and at most by a factor of two.", "Spin–orbit coupling is left out.", "In r²SCAN, the added resistivity at 1e20 per cm³ changes by 0.86% without the finest mesh of wavevectors, by relaxation times, and by under 0.1% if the second neighbours' own force constants come from the strain alone.", "The pure crystal's own force constants and scattering rates were calculated once beforehand, in 218 core-hours, which the runs below leave out.", "VASP prints its BRMIX warning once in a charged cell's first, rough run, since that starts from neutral atoms' density. That one is harmless."], "on r²SCAN": ["Left free, it lost some of the symmetry of r²SCAN's structure in the small supercell, but gained only 2 meV by that. The single k-point lacks that symmetry too and is the likely cause, so it was relaxed again with the symmetry held, and that is the structure used."], "on HSE06": ["An atom beside the defect is held so loosely that it would move by 0.22 Å (root mean square) along its softest direction at 300 K, against 0.10 Å in the pure crystal. Harmonic force constants describe that poorly, so these values are rough.", "Left free, it lost some of the symmetry of r²SCAN's structure in the small supercell, but gained under 1 meV by that. The single k-point lacks that symmetry too and is the likely cause, so it was relaxed again with the symmetry held, and that is the structure used."]}, "run_times": ["r²SCAN relaxation in VASP, 7 runs (65 to 217 atoms): 652 to 1,815 s each on 32 vCPUs (AMD EPYC, Intel Xeon).", "r²SCAN relaxation in VASP (65 atoms): 71 s on 16 vCPUs (AMD EPYC).", "r²SCAN force constants in VASP (65 atoms): 1,593 s on 16 vCPUs (Intel Xeon).", "the change in the force constants, and the supercell's stability, 4 runs: 1 to 2 s each on 4 vCPUs (Intel Xeon).", "r²SCAN force constants in VASP, 7 runs (217 atoms): 1,055 to 2,690 s each on 32 vCPUs (AMD EPYC, Intel Xeon).", "the T-matrix, and the Boltzmann equation in phono3py, 3 runs: 263 to 453 s each on 16 vCPUs (AMD EPYC, Intel Xeon).", "the scattering's phase shifts, for any resonances, 3 runs: 74 to 84 s each on 16 vCPUs (AMD EPYC).", "HSE06 relaxation in VASP, 2 runs (65 atoms): 356 to 459 s each on 16 vCPUs (AMD EPYC, Intel Xeon).", "HSE06 force constants in VASP, 3 runs (65 atoms): 672 to 1,899 s each on 16 vCPUs (AMD EPYC, Intel Xeon).", "PBEsol relaxation in VASP (65 atoms): 128 s on 16 vCPUs (AMD EPYC).", "PBEsol force constants in VASP (65 atoms): 528 s on 16 vCPUs (AMD EPYC)."]}